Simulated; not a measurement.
{"material": "amorphous SiO₂/largely crystalline HfO₂ with an oxide layer of 75% Nd and 25% Mo", "family": "dipole layers between amorphous silica and largely crystalline hafnia", "design": {"dopant": "Nd", "codopant": "Mo", "share": 25}, "added_cations_1e14_per_cm2": {"Mo": 1.81, "Nd": 5.44}, "method": "Learned potentials made this structure. NEP89 quenched the two films, and PET-MAD relaxed them, and then, with every mass set to 25 u, melted the middle of the stack at 5000 K, held it at 3200 K for 4.5 ps, cooled it to 1400 K in 9 ps and then to 100 K, and relaxed it. r²SCAN in our DFT code at 500 eV (PAW, Γ point, dipole correction) then relaxed it for up to 12 steps, towards 0.12 eV/Å. Atoms tagged 0 stayed where the potentials put them, and those tagged 2 moved as one body. The undoped stacks' and crystalline oxides' values were calculated beforehand in our DFT code, with the same PAW files. A threshold shift is the vacuum step of a blank, which is the same stack with a layer of HfO₂, less this stack's. The learned potential is poor for open 4f shells, so it melted La in place of Nd, and only the DFT relaxation tells the two apart. There Nd is trivalent, with its 4f electrons held in the core, so their levels are left out of the gap.", "check_against_measurements": "This method missed its check: for six elements, differences between mean shifts were 0.32 V off, where 0.25 was allowed and predicting no change gives 0.44. That supports a large change's direction, and not its size. The other quantities are unchecked. No measured shift was compared for Mo. No measured shift was compared for Nd.", "limits": "There is no silicon channel, gate metal or fixed charge, and the layer was put at the interface by hand. The potentials have no explicit long-range electrostatics. PET-MAD's energies favour large dipoles more than r²SCAN's do, so it probably exaggerates differences between layers. The slab's free faces can set its gap. The melt's height is fixed by an assumed volume for each oxide, which the added thickness mostly repeats.", "note": "This is one small glass. Its step scatters from glass to glass by 0.6 to 1.2 V, depending on the layer, so only the mean of many is a prediction. A state's shares are as our DFT code divides it among the atoms, and another division would give other shares.", "caution": "Some of these results are doubtful; see the notes after them.", "zero_of_the_shifts": "The blank only adds HfO₂ to HfO₂, which should shift nothing, yet its vacuum step lies 0.26 ± 0.05 V from that of the stack with no layer, for an unknown cause. So the zero of these shifts is unsure by about that much, and those from the blank were mostly more negative than the measured ones.", "threshold_shift_of_all_cells_V": {"mean": -0.444, "standard_error": 0.076, "cells": 126, "mean_from_the_stack_with_no_layer": -0.181}, "r2SCAN": {"vacuum_step_hafnia_less_silica_eV": -0.782, "slab_gap_eV": 2.37, "highest_filled_state_shares": {"O": 0.95, "Si": 0.0, "Hf": 0.05, "Nd": 0.0, "Mo": 0.0}, "lowest_empty_state_shares": {"O": 0.41, "Si": 0.01, "Hf": 0.03, "Nd": 0.01, "Mo": 0.54}, "threshold_shift_V": -0.894, "largest_force_left_eV_per_angstrom": 0.771, "dopants": {"Mo": {"effective_coordination_number": 4.3, "oxygen_bond_angstrom": 1.795, "share_of_its_oxygens_on_Si": 0.33, "share_of_its_oxygens_on_Hf": 0.33}, "Nd": {"effective_coordination_number": 5.8, "oxygen_bond_angstrom": 2.396, "share_of_its_oxygens_on_Si": 0.25, "share_of_its_oxygens_on_Hf": 0.68}}, "Si_O_Si_bridges": 44, "oxygens_on_one_Si": 8, "O_O_bonds": 0}, "structure_from_the_learned_potentials": {"cell_angstrom": [10.5, 10.5, 30.0], "elements": "O O O O Si O O Si Si Si O O Si O O O O Si Si O O O O O Si Si O Si O O O O O Si Si Si O Si Si Si Si O O O O O O Si O O O O O O O O O O Si Si Si O O Si O O Si O O O Si O O O Hf O O Hf O O O Hf O O Hf O Hf Hf O O O O Hf Hf Hf O O O Hf Hf O O O O O O O Hf Hf Hf Hf O O Hf Hf O O O O Hf O O Hf Hf O Hf O Hf O O O Hf O O O O O O Hf O O O O O Nd O Mo O O O O Nd O Mo Nd O O O Nd O O O O Nd O O Nd", "tags": "01001011111001110110111010011010100000000111001001101010000100000110111021211212122221222112111221122222221111111222111112112112121212122222121111111111111111111111111", "positions_angstrom": [[6.782, 2.084, 7.71], [9.023, 8.694, 10.938], [2.41, 1.189, 8.507], [6.141, 0.869, 5.47], [1.121, 8.232, 13.307], [6.708, 7.78, 6.738], [5.073, 7.529, 12.332], [9.582, 1.092, 14.04], [10.412, 5.0, 10.02], [5.43, 7.428, 10.755], [3.57, 5.233, 12.298], [4.824, 8.987, 5.591], [7.979, 6.825, 7.156], [4.109, 3.686, 10.341], [2.07, 7.35, 12.337], [1.295, 5.311, 10.845], [10.348, 5.186, 8.392], [2.316, 0.524, 9.989], [8.491, 7.377, 10.102], [9.706, 1.882, 8.112], [1.312, 1.492, 10.828], [9.98, 7.717, 13.211], [9.345, 6.086, 10.569], [5.014, 4.557, 7.907], [5.1, 10.336, 10.93], [10.426, 5.354, 6.776], [1.465, 5.712, 6.324], [10.337, 2.053, 11.197], [2.013, 9.456, 9.61], [2.702, 5.34, 8.602], [10.046, 3.502, 10.524], [10.083, 3.88, 6.22], [10.016, 2.076, 12.786], [9.359, 0.531, 8.946], [7.016, 2.098, 6.097], [4.957, 0.007, 6.198], [5.346, 5.989, 5.648], [6.513, 0.741, 8.567], [1.21, 9.049, 8.23], [5.143, 7.518, 6.258], [9.977, 2.309, 6.566], [6.999, 7.107, 10.605], [8.913, 10.252, 13.278], [1.423, 8.14, 14.856], [9.336, 6.486, 6.281], [7.905, 10.429, 8.585], [3.64, 0.516, 10.892], [2.366, 6.455, 7.475], [0.948, 1.643, 6.231], [5.106, 8.897, 10.149], [6.052, 0.887, 10.116], [7.331, 5.355, 7.346], [0.749, 9.58, 12.435], [8.602, 1.874, 5.757], [4.685, 6.239, 9.966], [1.222, 7.476, 8.02], [6.362, 3.542, 5.697], [3.753, 7.246, 7.121], [2.174, 0.802, 6.911], [2.002, 5.73, 12.232], [5.979, 4.816, 6.626], [10.334, 9.829, 8.505], [5.356, 10.391, 7.796], [4.13, 4.898, 9.223], [1.809, 9.721, 6.883], [1.421, 5.168, 13.632], [4.264, 3.757, 11.987], [3.577, 0.885, 6.09], [9.353, 0.955, 10.504], [5.919, 3.938, 12.304], [9.638, 9.135, 12.372], [8.545, 7.534, 8.476], [7.59, 5.569, 22.704], [9.292, 1.654, 20.894], [2.338, 6.688, 23.0], [2.383, 6.915, 20.982], [2.648, 3.439, 16.44], [9.34, 1.436, 23.001], [9.392, 7.025, 20.773], [7.588, 8.095, 22.511], [0.103, 9.518, 19.472], [4.088, 4.104, 24.1], [4.08, 2.848, 22.517], [5.838, 8.06, 24.463], [2.338, 1.439, 23.002], [5.006, 3.77, 18.666], [5.84, 6.686, 22.995], [4.087, 9.353, 24.098], [2.341, 5.254, 24.53], [2.592, 8.867, 19.33], [0.546, 6.371, 18.733], [0.585, 8.094, 22.514], [7.657, 2.832, 20.356], [6.228, 3.084, 17.193], [3.958, 2.588, 20.18], [5.841, 5.252, 24.524], [0.586, 2.845, 22.519], [5.544, 9.452, 19.932], [5.704, 0.073, 18.17], [5.839, 1.437, 23.0], [9.339, 2.809, 24.472], [2.336, 8.061, 24.47], [5.838, 0.001, 24.527], [2.339, 0.003, 24.528], [4.088, 0.322, 22.708], [7.588, 2.844, 22.516], [10.365, 4.519, 17.117], [9.015, 5.51, 18.522], [1.865, 0.2, 19.016], [0.507, 2.768, 20.378], [5.815, 5.764, 18.928], [8.612, 4.328, 13.908], [5.944, 3.717, 15.204], [0.588, 9.35, 24.099], [7.589, 9.349, 24.097], [9.339, 10.499, 24.528], [2.246, 3.788, 19.625], [5.837, 1.98, 20.831], [5.778, 6.83, 20.82], [4.119, 7.963, 20.38], [7.699, 4.399, 17.468], [7.589, 0.32, 22.71], [1.689, 4.684, 17.796], [6.976, 7.819, 16.755], [9.338, 8.058, 24.466], [0.713, 7.727, 20.203], [5.164, 8.993, 17.174], [7.59, 4.103, 24.096], [7.302, 1.829, 18.482], [9.337, 5.252, 24.526], [5.517, 10.05, 12.471], [0.589, 4.101, 24.103], [2.228, 1.488, 20.846], [5.837, 2.812, 24.468], [3.886, 1.034, 18.989], [0.589, 0.318, 22.709], [0.59, 5.567, 22.71], [2.337, 2.812, 24.473], [9.34, 6.686, 22.997], [4.08, 8.097, 22.514], [7.608, 9.67, 17.799], [4.087, 5.571, 22.709], [6.574, 8.706, 14.808], [9.641, 4.042, 19.801], [9.359, 0.79, 17.144], [2.061, 10.442, 17.082], [6.891, 4.454, 13.824], [7.237, 4.685, 19.992], [3.91, 9.865, 14.566], [7.471, 7.033, 18.702], [4.204, 7.356, 14.703], [3.598, 4.998, 14.904], [8.798, 6.986, 16.541], [5.084, 8.706, 13.852], [7.809, 8.744, 20.268], [4.026, 6.657, 18.868], [0.478, 1.708, 18.664], [5.281, 1.395, 16.694], [10.291, 6.011, 15.181], [3.681, 2.848, 13.174], [0.402, 0.84, 14.98], [2.184, 6.036, 16.431], [6.598, 6.1, 14.033], [3.015, 8.212, 16.756], [5.751, 6.26, 16.91], [8.508, 1.551, 15.176], [2.707, 1.351, 15.262]]}, "structure_after_r2SCAN": {"cell_angstrom": [10.5, 10.5, 30.0], "elements": "O O O O Si O O Si Si Si O O Si O O O O Si Si O O O O O Si Si O Si O O O O O Si Si Si O Si Si Si Si O O O O O O Si O O O O O O O O O O Si Si Si O O Si O O Si O O O Si O O O Hf O O Hf O O O Hf O O Hf O Hf Hf O O O O Hf Hf Hf O O O Hf Hf O O O O O O O Hf Hf Hf Hf O O Hf Hf O O O O Hf O O Hf Hf O Hf O Hf O O O Hf O O O O O O Hf O O O O O Nd O Mo O O O O Nd O Mo Nd O O O Nd O O O O Nd O O Nd", "tags": "01001011111001110110111010011010100000000111001001101010000100000110111021211212122221222112111221122222221111111222111112112112121212122222121111111111111111111111111", "positions_angstrom": [[6.782, 2.084, 7.71], [8.867, 8.737, 10.86], [2.41, 1.189, 8.507], [6.141, 0.869, 5.47], [0.92, 8.148, 13.138], [6.708, 7.78, 6.738], [5.085, 7.527, 12.205], [9.358, 1.066, 13.98], [10.416, 4.986, 10.005], [5.456, 7.434, 10.651], [3.614, 5.267, 12.194], [4.824, 8.987, 5.591], [7.979, 6.825, 7.156], [4.101, 3.654, 10.267], [1.914, 7.261, 12.239], [1.347, 5.24, 10.715], [10.348, 5.186, 8.392], [2.298, 0.528, 9.989], [8.476, 7.35, 10.082], [9.706, 1.882, 8.112], [1.296, 1.488, 10.853], [9.785, 7.681, 13.064], [9.4, 6.118, 10.57], [5.014, 4.557, 7.907], [5.106, 10.341, 10.878], [10.426, 5.354, 6.776], [1.465, 5.712, 6.324], [10.308, 2.055, 11.196], [2.0, 9.458, 9.613], [2.702, 5.34, 8.602], [10.007, 3.502, 10.534], [10.083, 3.88, 6.22], [9.917, 2.039, 12.774], [9.359, 0.531, 8.946], [7.016, 2.098, 6.097], [4.957, 0.007, 6.198], [5.346, 5.989, 5.648], [6.513, 0.741, 8.567], [1.21, 9.049, 8.23], [5.143, 7.518, 6.258], [9.977, 2.309, 6.566], [6.993, 6.973, 10.535], [8.712, 10.252, 13.189], [1.179, 8.014, 14.69], [9.336, 6.486, 6.281], [7.905, 10.429, 8.585], [3.631, 0.489, 10.868], [2.366, 6.455, 7.475], [0.948, 1.643, 6.231], [5.194, 8.922, 10.057], [6.04, 0.93, 10.101], [7.331, 5.355, 7.346], [0.582, 9.548, 12.347], [8.602, 1.874, 5.757], [4.656, 6.278, 9.885], [1.222, 7.476, 8.02], [6.362, 3.542, 5.697], [3.753, 7.246, 7.121], [2.174, 0.802, 6.911], [2.017, 5.636, 12.124], [5.979, 4.816, 6.626], [10.334, 9.829, 8.505], [5.356, 10.391, 7.796], [4.13, 4.898, 9.223], [1.809, 9.721, 6.883], [1.421, 4.892, 13.391], [4.374, 3.829, 11.872], [3.577, 0.885, 6.09], [9.34, 0.955, 10.496], [6.017, 4.201, 11.986], [9.461, 9.133, 12.306], [8.545, 7.534, 8.476], [7.498, 5.088, 22.073], [9.231, 1.235, 20.288], [2.246, 6.207, 22.37], [2.223, 6.489, 20.366], [2.68, 3.274, 16.08], [9.248, 0.955, 22.371], [9.299, 6.552, 20.017], [7.496, 7.614, 21.881], [0.012, 9.202, 18.802], [3.996, 3.623, 23.47], [3.988, 2.366, 21.886], [5.747, 7.579, 23.832], [2.246, 0.958, 22.371], [4.929, 3.093, 17.955], [5.748, 6.205, 22.364], [3.996, 8.872, 23.467], [2.249, 4.773, 23.899], [2.494, 8.449, 18.742], [0.56, 6.17, 18.161], [0.493, 7.613, 21.883], [7.527, 2.376, 19.729], [6.711, 2.349, 16.351], [4.025, 2.182, 19.53], [5.75, 4.771, 23.893], [0.495, 2.364, 21.888], [5.316, 8.976, 19.404], [5.684, -0.364, 17.722], [5.748, 0.956, 22.369], [9.247, 2.328, 23.841], [2.244, 7.58, 23.839], [5.747, -0.48, 23.896], [2.248, -0.478, 23.897], [3.996, -0.159, 22.077], [7.496, 2.363, 21.885], [10.502, 4.263, 16.779], [9.087, 5.25, 18.025], [1.86, -0.131, 18.579], [0.374, 2.46, 19.794], [5.696, 4.991, 18.378], [8.819, 4.44, 13.44], [6.265, 3.635, 14.696], [0.496, 8.869, 23.468], [7.497, 8.868, 23.466], [9.248, 10.018, 23.898], [2.168, 3.423, 19.167], [5.79, 1.281, 20.177], [5.705, 6.454, 20.216], [3.986, 7.377, 19.749], [7.538, 3.898, 17.46], [7.498, -0.161, 22.079], [1.899, 4.585, 17.481], [6.81, 7.234, 16.234], [9.246, 7.577, 23.836], [0.603, 7.455, 19.66], [5.107, 8.496, 16.8], [7.498, 3.622, 23.466], [7.429, 1.18, 17.91], [9.246, 4.771, 23.895], [5.514, 10.059, 12.407], [0.498, 3.62, 23.472], [2.141, 1.088, 20.247], [5.746, 2.331, 23.837], [3.821, 0.586, 18.384], [0.498, -0.163, 22.078], [0.499, 5.086, 22.079], [2.246, 2.33, 23.843], [9.249, 6.205, 22.366], [3.988, 7.616, 21.883], [7.541, 9.056, 17.419], [3.996, 5.09, 22.078], [6.544, 8.688, 14.593], [9.347, 3.711, 19.404], [9.441, -0.016, 17.024], [1.925, 10.17, 16.615], [7.101, 4.597, 13.45], [6.396, 3.97, 19.954], [3.719, 9.753, 14.378], [7.261, 6.39, 18.159], [4.223, 7.226, 14.458], [3.834, 4.82, 14.755], [8.711, 6.47, 16.177], [5.022, 8.685, 13.711], [7.433, 8.057, 19.672], [3.792, 5.821, 18.386], [0.426, 1.328, 18.148], [5.373, 0.929, 16.168], [10.508, 5.786, 14.963], [3.921, 2.896, 13.074], [0.132, 0.695, 14.906], [2.216, 5.891, 15.973], [6.811, 6.177, 14.02], [2.921, 8.064, 16.278], [5.555, 5.675, 16.351], [8.259, 1.571, 15.083], [2.488, 1.232, 15.064]]}, "notes_on_the_results": {"known_limit": "Where our DFT code holds a lanthanide's 4f shell in the core, it uses pslibrary's PAW files with an added f projector. That projector was set by agreement with VASP, so a repeat in VASP isn't wholly independent. "}, "run_times": ["melt and quench of 2 cells with the learned potential PET-MAD, 64 runs (167 atoms): 3,159 to 6,174 s each on 4 vCPUs (AMD EPYC).", "r²SCAN relaxation in our DFT code, 128 runs (167 atoms): 173 to 892 s each on 16 vCPUs (AMD EPYC, Intel Xeon).", "HSE06 single point in our DFT code, 4 runs (167 atoms): 528 to 905 s each on 16 vCPUs (AMD EPYC)."]}